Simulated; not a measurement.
{"formula": "CoSn3Te", "space_group": "P2_1", "property": "relaxed structure and formation energy", "method": {"name": "r²SCAN+rVV10", "program": "dft", "known_error": "On compounds with a large volume per atom in our tests, it missed measured formation enthalpies by 0.06 eV per atom and volumes by 1.7% on average. Its competing phases and elements may have used any of our builds. Put on one zero, their energies agreed within 0.13 meV per atom in nine of ten, but about one magnetic run in fifty ended in another state."}, "notes": ["A learned potential took the relaxation's first steps, and DFT finished it. No distortion of lower symmetry was looked for, except any that an order of spins or orbitals brings, so the crystal may be unstable against one.", "The values with spin–orbit coupling rest on a further run, with no atom moved and the spins started along c. All the others leave it out.", "The hull is built from a list of measured and predicted phases of these elements, in the same method. Most of those were relaxed by a learned potential and then loosely by DFT, which in a few left the potential's cell as it was.", "In our tests the cohesive energies of 22 transition metals missed by 0.4 eV per atom on average, and a compound carries its elements' errors in proportion.", "The states at the Fermi level are averaged over about 0.1 eV.", "A label such as Sn1 counts that element's sites, in the structure's order.", "Our list of phases has no other structure of this formula, so none was compared.", "r²SCAN puts the magnetic metals Cr, Fe and Co too low in energy beside many of their compounds, so this crystal's energy above the hull may be too high."], "caution": "Some of these results are doubtful; see the notes after them.", "values": {"formation_energy_eV_per_atom": -0.033, "energy_above_hull_meV_per_atom": 94, "cohesive_energy_eV_per_atom": 3.61, "band_gap_eV": 0.0, "states_at_fermi_level_per_eV_per_atom": 0.41, "unenhanced_sommerfeld_coefficient_mJ_per_K2_per_mol_of_atoms": 0.98, "density_g_per_cm3": 7.41, "volume_Å3_per_atom": 24.33, "magnetic_order": "ferromagnetic", "kind_of_order_is_decided_in_this_method": false, "net_moment_μB_per_formula_unit": 0.09, "formation_energy_with_spin_orbit_eV_per_atom": -0.029, "band_gap_with_spin_orbit_eV": 0.0, "states_at_fermi_level_with_spin_orbit_per_eV_per_atom": 0.43, "dimensions_of_bonding": 3, "is_polar": true, "nearest_neighbours_Å": {"Co–Sn": 2.47, "Co–Te": 2.53}, "neighbours": {"Co": "5 Sn at 2.47 to 2.55 Å and 1 Te at 2.53 Å", "Sn1": "2 Co at 2.50 and 2.51 Å (130° apart) and 2 Te at 3.03 and 3.05 Å [1 more Te at 3.67 Å]", "Sn2": "2 Co at 2.53 and 2.55 Å (129° apart), 8 Sn at 2.96 to 3.63 Å and 3 Te (1 at 3.43, 1 at 3.57 and 1 at 3.62 Å)", "Sn3": "1 Co at 2.47 Å, 4 Sn at 2.96 to 3.36 Å and 1 Te at 3.01 Å", "Te": "1 Co at 2.53 Å and 7 Sn (3 at 3.01 to 3.05 and 4 at 3.43 to 3.67 Å)"}, "lowest_mixture_of_other_formulas": [{"formula": "Co2Sn3Te3", "space_group": "R-3", "share_of_atoms": 0.533, "formation_energy_eV_per_atom": -0.239, "structure_is_from": "the Materials Project"}, {"formula": "Sn", "share_of_atoms": 0.4}, {"formula": "Co", "share_of_atoms": 0.067}], "energy_above_that_mixture_meV_per_atom": 94}, "structure": {"cell": {"a": 6.209, "b": 5.768, "c": 7.068, "beta": 106}, "sites": [["Co", "2a", 0.0122, 0, 0.2547], ["Sn", "2a", 0.1618, 0.6897, 0.5038], ["Sn", "2a", 0.1762, 0.7849, 0.0153], ["Sn", "2a", 0.3295, 0.2745, 0.8969], ["Te", "2a", 0.3382, 0.2796, 0.3246]], "relaxed_in": "r²SCAN+rVV10", "before_relaxation": {"source": "a calculated one from the Alexandria database", "space_group": "P2_1", "cell": {"a": 6.284, "b": 5.827, "c": 7.161, "beta": 106.06}, "sites": [["Co", "2a", 0.013, 0, 0.2554], ["Sn", "2a", 0.1628, 0.6907, 0.5057], ["Sn", "2a", 0.1749, 0.7785, 0.019], ["Sn", "2a", 0.3276, 0.2695, 0.8936], ["Te", "2a", 0.3358, 0.2806, 0.3223]]}}, "notes_on_the_results": {"notes": ["Through its 2 Te, Sn1 shares corners with 10 Sn (Sn–Te–Sn 63 to 158°). Through its 3 Te, Sn2 shares edges with 2 Sn, and corners with 11 Sn (Sn–Te–Sn 57 to 158°). Through its 1 Te, Sn3 shares corners with 5 Sn (Sn–Te–Sn 57 to 121°). That count leaves out Co.", "The formation energy is relative to ferromagnetic fcc Co (lower in r²SCAN+rVV10 than its usual form), grey Sn and trigonal Te.", "The magnetic order is undecided, since the lowest states are too close to rank with confidence. DFT often gives a metal weak moments that the real one lacks, so this one's may not be real."]}, "run_times": {"relaxation_and_ground_state": ["The learned potential PET-OMat, first guess at the structure, which DFT may not use (10 atoms): 7 s on 4 vCPUs (AMD EPYC).", "r²SCAN+rVV10 single point, 2 runs (10 atoms): 27 s (150 k-points, light settings) and 32 s (40 k-points, spin-polarised) on 4 vCPUs (AMD EPYC).", "r²SCAN+rVV10 single point, 20 runs: from 15 s (10 atoms, 144 k-points, spin-polarised, light settings) to 57 s (10 atoms, 360 k-points, spin-polarised) on 16 vCPUs, summing to 9.1 min.", "r²SCAN+rVV10 relaxation (10 atoms, 160 k-points, spin-polarised, 8 steps): 83 s on 16 vCPUs (AMD EPYC).", "r²SCAN+rVV10 single point with band energies (10 atoms, 360 k-points, bands at 272 k-points, spin-polarised): 80 s on 16 vCPUs (AMD EPYC).", "r²SCAN+rVV10 single point with density of states (10 atoms, 80 k-points, 640-point k-mesh for the density of states, spin-polarised): 32 s on 16 vCPUs (AMD EPYC).", "r²SCAN+rVV10+SOC single point with density of states (10 atoms, 80 k-points, 640-point k-mesh for the density of states): 2.0 min on 16 vCPUs (AMD EPYC).", "Together these used 3.9 vCPU-hours."]}}